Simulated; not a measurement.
{"material": "ZrO2 with Y on 12.5% of the cation sites and W on 6.25% of the cation sites, stress-free", "wanted": "its permittivity, stiffness and piezoelectric constants", "series": ["Fluorite oxides with 4 Y on cation sites and 2 W on cation sites, in a cell of 32 formula units, stress-free: the host changes", "ZrO2 with 4 X on cation sites and 2 W on cation sites, in a cell of 32 formula units, stress-free: the element X changes", "ZrO2 with 2n Y on cation sites and n W on cation sites, in a cell of 32 formula units, stress-free: the number n changes"], "method": "Plane-wave PAW DFT in our DFT code, at 0 K, in a neutral periodic cell of 32 formula units, Zr26Y4W2O64, with a smooth cutoff centred at 570 eV (510 in HSE06). Structures were searched with the learned potential PET-MAD, and relaxed on the forces of r²SCAN+rVV10. The cations are in one fixed quasi-random arrangement. The search for the tetragonal phase leans against forms in which Hf and Zr lose their eighth bond, so such a form can lie lower. The cell's edges are relaxed and its angles held, but for the monoclinic one. Values in r²SCAN, PBEsol, LDA and HSE06 are each relaxed again in that functional, on its own lattice. Gaps are between the last filled and the first empty level on four k-points that include Γ, after a search for lower electronic states. Optical permittivities and Born charges are by perturbation theory, on k-points that our DFT code refines. The ions' harmonic response, the stiffness and the Berry phases are by finite differences on the k-point (¼, ¼, ¼), and in HSE06 on those four points.", "definitions": "Permittivities are relative and at fixed strain, stiffnesses are at fixed field, and piezoelectric constants are the proper ones. All are those of one domain, with no part from moving walls, hopping defects or a change of phase. Axes 1, 2 and 3 are x, y and z, which lie along or near each cell's a, b and c. In the polar phase a is the long axis, and c points along the polarisation as counted from the fluorite structure. The tetragonal phase has a cell like the fluorite's, and its fourfold axis is that of its largest shift, which is usually a. d33f is along c, with the plane across it clamped. A mean is a third of the trace. The effective polar frequency is that at which one vibration with all the Born charges' strength would give the ions' part of the permittivity. The shifts are means along axis 3, for a field or a strain along it, and linearity is tested only there. Coordinations are Hoppe's effective ones.", "known_errors": ["Mean errors of r²SCAN+rVV10 against measurements at room temperature, with marks that were set beforehand: monoclinic and polar fluorites' static permittivity, 17% on 4 values (mark 25%); bulk yttria-stabilised zirconia's static permittivity, 21% on 4 values (mark 20%) and 44% on 1 change with doping, which misses; doped tetragonal and cubic films' static permittivity, 41% on 6 values (mark 25%), which misses; yttria-stabilised zirconia's optical permittivity, 9% on 1 value (mark 10%).", "For HfO2 and its alloys alone, the sizes were off by these amounts: static permittivity −31 to +145% (8 values).", "For ZrO2 and its alloys alone, the sizes were off by these amounts: static permittivity −11 to +27% (6 values); optical permittivity +9% (1 value).", "Laboratories differ by up to about half on these permittivities. Stiffnesses, piezoelectric constants, strained films and uncompensated vacancies weren't checked against measurements.", "Against denser k-meshes, in one or two doped cells, the semilocal permittivities, stiffnesses and e33 moved by 0.2% at most, and the shears' e by under 2%, but the one k-point splits tetragonal HfO2's two equal principal values by up to 6%.", "In 16 polar cells VASP, along our DFT code's patterns of shifts, differed on average by 2.9% in the ions' part of ε33, 3.7% in e33 and 0.6% in C33.", "In 3 doped hafnias, the standard deviation between two or three quasi-random arrangements was 0 to 2% in the monoclinic phase's mean static permittivity, 1 to 5% in the polar one's, 18 to 39% in the tetragonal one's and 7 to 43% in e33.", "In 5 doped zirconias, the standard deviation between two or three quasi-random arrangements was 0 to 1% in the monoclinic phase's mean static permittivity, 1 to 10% in the polar one's, 2 to 7% in the tetragonal one's and 3 to 32% in e33."], "doubts": ["Some of these results are doubtful; see the notes after them."], "phases": {"polar orthorhombic (Pca2₁)": {"mean_static_permittivity": {"r²SCAN+rVV10": 26.2, "r²SCAN": 27.3, "PBEsol": 27.6, "LDA": 25.7, "HSE06": 26.4}, "static_permittivity_11_22_33": {"r²SCAN+rVV10": [21.5, 28.9, 28.2], "r²SCAN": [21.9, 30.5, 29.4], "PBEsol": [23.0, 31.0, 28.9], "LDA": [21.7, 28.5, 26.9], "HSE06": [21.1, 29.6, 28.5]}, "mean_optical_permittivity": {"r²SCAN+rVV10": 5.03, "r²SCAN": 4.99, "PBEsol": 5.5, "LDA": 5.51, "HSE06": 4.63}, "e33_C_per_m2": {"r²SCAN+rVV10": -1.88, "r²SCAN": -1.75, "PBEsol": -1.74, "LDA": -1.95, "HSE06": -1.66}, "e31_C_per_m2": {"r²SCAN+rVV10": -2.06, "r²SCAN": -2.39, "PBEsol": -1.95, "LDA": -1.51, "HSE06": -2.51}, "e32_C_per_m2": {"r²SCAN+rVV10": -1.96, "r²SCAN": -1.95, "PBEsol": -1.85, "LDA": -1.78, "HSE06": -1.83}, "e15_C_per_m2": {"r²SCAN+rVV10": -0.31, "r²SCAN": -0.38, "PBEsol": -0.3, "LDA": -0.19, "HSE06": -0.41}, "e24_C_per_m2": {"r²SCAN+rVV10": 0.67, "r²SCAN": 0.61, "PBEsol": 0.72, "LDA": 0.77, "HSE06": 0.47}, "d33_pm_per_V": {"r²SCAN+rVV10": -3.3, "r²SCAN": -2.6, "PBEsol": -3.0, "LDA": -4.1, "HSE06": -2.3}, "d31_pm_per_V": {"r²SCAN+rVV10": -4.4, "r²SCAN": -6.6, "PBEsol": -4.2, "LDA": -1.8, "HSE06": -7.7}, "d32_pm_per_V": {"r²SCAN+rVV10": -3.1, "r²SCAN": -2.7, "PBEsol": -3.0, "LDA": -2.9, "HSE06": -2.2}, "d15_pm_per_V": {"r²SCAN+rVV10": -4.1, "r²SCAN": -5.8, "PBEsol": -4.2, "LDA": -2.4, "HSE06": -6.7}, "d24_pm_per_V": {"r²SCAN+rVV10": 8.4, "r²SCAN": 7.8, "PBEsol": 9.6, "LDA": 9.6, "HSE06": 5.8}, "d33f_pm_per_V": {"r²SCAN+rVV10": -5.51, "r²SCAN": -5.11, "PBEsol": -5.24, "LDA": -5.66, "HSE06": -4.68}, "C11_C22_C33_GPa": {"r²SCAN+rVV10": [316, 347, 347], "r²SCAN": [287, 344, 349], "PBEsol": [309, 338, 338], "LDA": [353, 360, 349], "HSE06": [277, 355, 362]}, "C23_C13_C12_GPa": {"r²SCAN+rVV10": [115, 94, 119], "r²SCAN": [114, 83, 107], "PBEsol": [115, 96, 119], "LDA": [124, 115, 143], "HSE06": [117, 78, 104]}, "C44_C55_C66_GPa": {"r²SCAN+rVV10": [81, 74, 106], "r²SCAN": [78, 66, 100], "PBEsol": [76, 70, 101], "LDA": [81, 81, 113], "HSE06": [80, 63, 98]}, "Hill_bulk_and_shear_moduli_GPa": {"r²SCAN+rVV10": [185, 96], "r²SCAN": [175, 91], "PBEsol": [182, 91], "LDA": [203, 99], "HSE06": [174, 91]}, "gap_eV": {"r²SCAN+rVV10": 2.82, "r²SCAN": 2.86, "PBEsol": 2.44, "LDA": 2.39, "HSE06": 4.01}, "lattice_constants_A": {"r²SCAN+rVV10": [5.302, 5.089, 5.109], "r²SCAN": [5.321, 5.102, 5.124], "PBEsol": [5.286, 5.078, 5.098], "LDA": [5.236, 5.041, 5.056], "HSE06": [5.308, 5.088, 5.111]}, "what_explains_them_in_r²SCAN+rVV10": {"volume_per_cation_site_A3": 34.46, "density_g_per_cm3": 6.202, "by_element": {"Y": {"coordination": 6.7, "bond_A": 2.267, "bader_charge_e": 2.25, "mean_born_charge_e": 4.07, "shift_against_O_pm_per_MV_per_cm": 1.11, "shift_against_O_pm_per_percent_of_strain": -1.87}, "Zr": {"coordination": 6.6, "bond_A": 2.143, "bader_charge_e": 2.69, "mean_born_charge_e": 5.38, "shift_against_O_pm_per_MV_per_cm": 0.98, "shift_against_O_pm_per_percent_of_strain": -1.25}, "W": {"coordination": 5.5, "bond_A": 1.928, "bader_charge_e": 3.12, "mean_born_charge_e": 6.62, "shift_against_O_pm_per_MV_per_cm": 0.78, "shift_against_O_pm_per_percent_of_strain": -1.35}, "O": {"coordination": 3.2, "bond_A": 2.128, "bader_charge_e": -1.33, "mean_born_charge_e": -2.65}}, "largest_shear_stress_that_the_held_shape_leaves_GPa": 0.6, "anions'_mean_polar_shift_A": 0.271, "effective_polar_frequency_per_cm": 292, "ions'_part_of_the_permittivity_33": {"linear": 23.3, "between fields of ±1 MV/cm": 23.3}, "with_the_ions_clamped": {"e33_C_per_m2": 0.62, "C33_GPa": 419}, "ions'_part_of_e33_C_per_m2": {"linear": -2.51, "between strains of ±0.5%": -2.51}}}, "tetragonal (P4₂/nmc)": {"mean_static_permittivity": {"r²SCAN+rVV10": 35.5, "r²SCAN": 40.0, "PBEsol": 36.9, "LDA": 33.6, "HSE06": 38.4}, "static_permittivity's_principal_values": {"r²SCAN+rVV10": [23.4, 39.5, 43.5], "r²SCAN": [22.9, 43.4, 53.7], "PBEsol": [25.5, 41.3, 44.1], "LDA": [26.1, 33.9, 40.7], "HSE06": [22.8, 41.1, 51.3]}, "mean_optical_permittivity": {"r²SCAN+rVV10": 5.03, "r²SCAN": 4.99, "PBEsol": 5.5, "LDA": 5.52, "HSE06": 4.65}, "Hill_bulk_and_shear_moduli_GPa": {"r²SCAN+rVV10": [183, 65]}, "gap_eV": {"r²SCAN+rVV10": 3.39, "r²SCAN": 3.42, "PBEsol": 3.03, "LDA": 2.93, "HSE06": 4.6}, "lattice_constants_A": {"r²SCAN+rVV10": [5.228, 5.131, 5.107], "r²SCAN": [5.26, 5.141, 5.116], "PBEsol": [5.205, 5.121, 5.096], "LDA": [5.132, 5.083, 5.057], "HSE06": [5.242, 5.126, 5.1]}, "share_of_Hf_and_Zr_with_eight_bonds_of_those_that_vacancies_allow": {"r²SCAN+rVV10": 0.69, "r²SCAN": 0.62, "PBEsol": 0.62, "LDA": 0.81, "HSE06": 0.58}, "what_explains_them_in_r²SCAN+rVV10": {"volume_per_cation_site_A3": 34.25, "density_g_per_cm3": 6.241, "by_element": {"Y": {"coordination": 7.5, "bond_A": 2.306, "bader_charge_e": 2.26, "mean_born_charge_e": 4.01, "shift_against_O_pm_per_MV_per_cm": 1.33}, "Zr": {"coordination": 6.7, "bond_A": 2.154, "bader_charge_e": 2.7, "mean_born_charge_e": 5.46, "shift_against_O_pm_per_MV_per_cm": 1.55}, "W": {"coordination": 4.9, "bond_A": 1.866, "bader_charge_e": 3.12, "mean_born_charge_e": 6.59, "shift_against_O_pm_per_MV_per_cm": 1.35}, "O": {"coordination": 3.2, "bond_A": 2.131, "bader_charge_e": -1.33, "mean_born_charge_e": -2.67}}, "largest_shear_stress_that_the_held_shape_leaves_GPa": 1.2, "anions'_mean_tetragonal_shift_along_a_b_c_A": [0.25, 0.07, 0.02], "effective_polar_frequency_per_cm": 245, "ions'_part_of_the_permittivity_33": {"linear": 38.0, "between fields of ±1 MV/cm": 38.4}}}, "monoclinic (P2₁/c)": {"mean_static_permittivity": {"r²SCAN+rVV10": 20.7, "r²SCAN": 21.3, "PBEsol": 21.7, "LDA": 20.3, "HSE06": 20.6}, "static_permittivity's_principal_values": {"r²SCAN+rVV10": [16.5, 21.9, 23.7], "r²SCAN": [16.9, 22.4, 24.4], "PBEsol": [17.3, 22.8, 25.0], "LDA": [16.3, 21.3, 23.3], "HSE06": [16.6, 21.5, 23.7]}, "mean_optical_permittivity": {"r²SCAN+rVV10": 4.92, "r²SCAN": 4.86, "PBEsol": 5.34, "LDA": 5.35, "HSE06": 4.5}, "Hill_bulk_and_shear_moduli_GPa": {"r²SCAN+rVV10": [152, 87]}, "gap_eV": {"r²SCAN+rVV10": 2.89, "r²SCAN": 2.84, "PBEsol": 2.47, "LDA": 2.48, "HSE06": 3.96}, "lattice_constants_A": {"r²SCAN+rVV10": [5.289, 5.149, 5.252], "r²SCAN": [5.346, 5.177, 5.243], "PBEsol": [5.303, 5.152, 5.23], "LDA": [5.239, 5.106, 5.2], "HSE06": [5.352, 5.176, 5.211]}, "what_explains_them_in_r²SCAN+rVV10": {"angles_deg": [90.0, 90.0, 98.9], "volume_per_cation_site_A3": 35.33, "density_g_per_cm3": 6.051, "by_element": {"Y": {"coordination": 6.8, "bond_A": 2.258, "bader_charge_e": 2.24, "mean_born_charge_e": 4.01, "shift_against_O_pm_per_MV_per_cm": 0.54}, "Zr": {"coordination": 6.6, "bond_A": 2.142, "bader_charge_e": 2.68, "mean_born_charge_e": 5.32, "shift_against_O_pm_per_MV_per_cm": 0.62}, "W": {"coordination": 6.2, "bond_A": 1.969, "bader_charge_e": 3.13, "mean_born_charge_e": 6.78, "shift_against_O_pm_per_MV_per_cm": 0.58}, "O": {"coordination": 3.3, "bond_A": 2.134, "bader_charge_e": -1.33, "mean_born_charge_e": -2.62}}, "largest_shear_stress_that_the_held_shape_leaves_GPa": 0.5, "effective_polar_frequency_per_cm": 335, "ions'_part_of_the_permittivity_33": {"linear": 16.8, "between fields of ±1 MV/cm": 16.9}}}}, "changes": {"from": "ZrO2, stress-free", "the polar phase's mean static permittivity": {"r²SCAN+rVV10": 1.2, "r²SCAN": 1.5, "PBEsol": 1.2, "LDA": 1.2, "HSE06": 1.6, "methods_agree_on_the_sign": "yes"}, "the polar phase's e33, in C/m²": {"r²SCAN+rVV10": -0.22, "r²SCAN": -0.27, "PBEsol": -0.18, "LDA": -0.17, "HSE06": -0.25, "methods_agree_on_the_sign": "yes"}, "the polar phase's d33 with its plane clamped, in pm/V": {"r²SCAN+rVV10": -1.08, "r²SCAN": -1.21, "PBEsol": -0.95, "LDA": -0.9, "HSE06": -1.12, "methods_agree_on_the_sign": "yes"}, "the tetragonal phase's mean static permittivity": {"r²SCAN+rVV10": -13.2, "r²SCAN": -16.8, "PBEsol": -14.6, "LDA": -6.6, "HSE06": -13.9, "methods_agree_on_the_sign": "yes"}, "the monoclinic phase's mean static permittivity": {"r²SCAN+rVV10": 0.9, "r²SCAN": 1.2, "PBEsol": 1.1, "LDA": 0.8, "HSE06": 1.4, "methods_agree_on_the_sign": "yes"}}, "r²SCAN+rVV10_structure_of_the_polar_phase": {"cell_A": [[10.603, 0.0, 0.0], [0.0, 10.179, 0.0], [0.0, 0.0, 10.218]], "fractional_positions": {"Y": "0.9861 0.9938 0.0034; 0.4888 0.4951 0.4937; 0.5122 0.2555 0.2503; 0.2626 0.4918 0.7466", "Zr": "0.9874 0.9904 0.4980; 0.0175 0.7592 0.7504; 0.0114 0.7563 0.2496; 0.9846 0.4917 0.0018; 0.9869 0.4864 0.4999; 0.0187 0.2567 0.7462; 0.0182 0.2557 0.2491; 0.7721 0.9967 0.7466; 0.7649 0.9908 0.2521; 0.7384 0.7572 0.0071; 0.7375 0.7608 0.5012; 0.7649 0.4871 0.2542; 0.7312 0.2554 0.0015; 0.7368 0.2573 0.4989; 0.4790 0.9932 0.9998; 0.4876 0.9989 0.4963; 0.5142 0.7590 0.2481; 0.4857 0.4904 0.0084; 0.5131 0.2596 0.7538; 0.2615 0.9945 0.7505; 0.2642 0.9868 0.2529; 0.2310 0.7587 0.9982; 0.2288 0.7518 0.4943; 0.2641 0.4905 0.2491; 0.2348 0.2631 0.0023; 0.2386 0.2572 0.4999", "W": "0.7663 0.4902 0.7530; 0.5110 0.7680 0.7428", "O": "0.8584 0.8514 0.8700; 0.8868 0.8563 0.6223; 0.8638 0.8556 0.3769; 0.8754 0.8479 0.1295; 0.9268 0.5808 0.8106; 0.8062 0.5856 0.5879; 0.9255 0.5926 0.3297; 0.8176 0.5911 0.0733; 0.8512 0.3661 0.8682; 0.8841 0.3603 0.6289; 0.8702 0.3523 0.3756; 0.8848 0.3573 0.1228; 0.9288 0.0986 0.8164; 0.8203 0.0897 0.5708; 0.9359 0.0875 0.3203; 0.8121 0.0980 0.0817; 0.6035 0.8682 0.8673; 0.6362 0.8959 0.6292; 0.6160 0.8860 0.3783; 0.6325 0.8979 0.1207; 0.6938 0.6388 0.8166; 0.5666 0.6745 0.5964; 0.6762 0.6510 0.3363; 0.5724 0.6597 0.0717; 0.6200 0.4048 0.8699; 0.6500 0.3966 0.6377; 0.6312 0.3898 0.3771; 0.6347 0.3964 0.1211; 0.6810 0.1552 0.8217; 0.5680 0.1641 0.5717; 0.6842 0.1465 0.3341; 0.5656 0.1605 0.0549; 0.3645 0.8566 0.8711; 0.3960 0.8555 0.6350; 0.3639 0.8483 0.3799; 0.3844 0.8563 0.1249; 0.4488 0.6220 0.8186; 0.3174 0.5998 0.5651; 0.4306 0.5911 0.3003; 0.3179 0.5925 0.0588; 0.3775 0.3608 0.8789; 0.3864 0.3455 0.6250; 0.3578 0.3594 0.3746; 0.3764 0.3616 0.1224; 0.4329 0.0887 0.8185; 0.3172 0.0825 0.5684; 0.4310 0.0753 0.3237; 0.3186 0.0911 0.0723; 0.1189 0.8960 0.8686; 0.1378 0.8871 0.6229; 0.1118 0.8908 0.3728; 0.1372 0.8856 0.1289; 0.1714 0.6621 0.8288; 0.0611 0.6543 0.5733; 0.1755 0.6552 0.3206; 0.0619 0.6590 0.0711; 0.1065 0.3855 0.8782; 0.1305 0.3868 0.6184; 0.1142 0.3914 0.3734; 0.1322 0.4021 0.1241; 0.1868 0.1617 0.8211; 0.0705 0.1525 0.5745; 0.1844 0.1553 0.3238; 0.0761 0.1689 0.0776"}}, "notes_on_the_results": {"doubts": ["In r²SCAN+rVV10, r²SCAN, PBEsol and HSE06 the tetragonal cell has distorted with the cell's own period, and only 58 to 69% of the Hf and Zr that could have eight bonds keep them. That can halve its permittivity."]}, "run_times": ["one phase's search with PET-MAD, and its r²SCAN+rVV10 relaxations in our DFT code, 6 runs (96 atoms): 222 to 800 s each on 8 vCPUs (AMD EPYC, Intel Xeon).", "r²SCAN+rVV10 relaxations and responses to fields and strains, for 3 phases, in our DFT code (96 atoms): 3,374 s on 16 vCPUs (AMD EPYC).", "the phases relaxed again in r²SCAN, in our DFT code, with steps from PET-MAD (96 atoms): 501 s on 8 vCPUs (Intel Xeon).", "r²SCAN relaxations and responses to fields and strains, for 3 phases, in our DFT code (96 atoms): 1,262 s on 16 vCPUs (AMD EPYC).", "the phases relaxed again in PBEsol, in our DFT code, with steps from PET-MAD (96 atoms): 156 s on 8 vCPUs (AMD EPYC).", "PBEsol relaxations and responses to fields and strains, for 3 phases, in our DFT code (96 atoms): 1,711 s on 16 vCPUs (Intel Xeon).", "the phases relaxed again in LDA, in our DFT code, with steps from PET-MAD (96 atoms): 487 s on 8 vCPUs (Intel Xeon).", "LDA relaxations and responses to fields and strains, for 3 phases, in our DFT code (96 atoms): 957 s on 16 vCPUs (AMD EPYC).", "HSE06 relaxations and responses to fields and strains, for 3 phases, in our DFT code (96 atoms): 379 s on one H100."]}